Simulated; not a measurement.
{"formula": "Ti2N", "space_group": "P4_2/mnm", "property": "dilute substitutional solute", "of": {"solute": "Sn"}, "method": {"name": "r²SCAN supercell, relaxed in a fixed cell and corrected for its strain", "program": "dft", "known_error": "In pure non-magnetic metals, plain r²SCAN missed 22 measured heats of solution by 0.13 eV on average and up to 0.5, 32 changes of volume by 0.6 Å³ and up to 3.8, with transition metals' the worst, and 18 bindings with a vacancy by 0.07 eV and up to 0.2, and all three heats at saturation were 0.3 to 0.7 eV too high; no compound was checked."}, "notes": ["One atom of Sn took the place of one of Ti or N in a supercell of 72 atoms that repeats every 9.9 Å, and the atoms were relaxed in the fixed cell. Each of two unlike sites was calculated.", "No site between the atoms was calculated. Each relaxation kept its starting symmetry, so a lower form with less would have been missed. Zero-point motion and the entropy of vibrations are left out."], "values": {"replaces": "Ti", "heat_of_solution_from_its_element_eV": 3.76, "chemical_potential_of_the_replaced_atom_for_that_heat_from_its_element_eV": -0.37, "heat_of_solution_at_saturation_eV": 4.4, "change_of_volume_Å3_per_solute_atom": 6.3}, "structure": {"cell": {"a": 4.935, "c": 3.022}, "sites": [["Ti", "4f", 0.2968, 0.2968, 0], ["N", "2a", 0, 0, 0]], "relaxed_in": "r²SCAN", "starting_structure": "a measured one from the Crystallography Open Database"}, "ground_state": {"method": "r²SCAN", "program": "dft", "energy_above_hull_meV_per_atom": 0, "magnetic_order": "none"}, "notes_on_the_results": {"notes": ["Its heat of solution on Ti is 3.76 eV, counted from grey Sn (space group Fd-3m). That is for the growth of the host that favours the solute most, with a chemical potential, counted from the element at 0 K, of −0.37 eV for Ti, in equilibrium with solid Ti₆N₅ from Alexandria. It would be 5.04 eV on N, in the growth that favours each. So those differences aren't site preferences. In a growth in which the host is poorest in Ti, the Sn prefers the site of Ti to that of N by 2.02 eV. In a growth in which the host is poorest in N, the Sn prefers the site of Ti to that of N by 0.91 eV. At saturation the heat on Ti is 4.40 eV, with chemical potentials, counted from the elements at 0 K, of −0.64 eV for Sn and −0.37 eV for Ti, in equilibrium with solid Ti₆N₅ from Alexandria and solid Ti₃SnN from OQMD. That heat depends on how stable solid Ti₆N₅ and solid Ti₃SnN really are, for which only a predicted structure was used. The higher that is, the less dissolves. r²SCAN puts grey tin about 0.1 eV too low beside the metal, which raises a heat that is counted from it.", "Relaxing moves the nearest atoms: 3 N by 0.22 Å outwards on average. By the cell's stress and the host's bulk modulus, each atom of Sn would swell the crystal by 6.3 Å³, or 52% of a mean atom's volume. For the fixed cell's strain, 0.02 eV has been taken off its energy there. No moment was put on the solute."]}, "run_times": {"this_property": ["Choice of a supercell: 2 s on 16 vCPUs (AMD EPYC).", "r²SCAN single point, 3 runs (6 atoms, 2,400 k-points): 6 to 20 s each on 4 vCPUs (AMD EPYC), summing to 46 s.", "r²SCAN single point, 4 runs (72 atoms): from 48 s (16 k-points, spin-polarised) to 3.2 min (200 k-points) on 16 vCPUs (AMD EPYC), summing to 7.1 min.", "r²SCAN relaxation in a fixed cell, 4 runs (72 atoms, 16 k-points): from 37 s (4 steps) to 58 s (7 steps) on 16 vCPUs (AMD EPYC), summing to 3.2 min.", "Together these used 2.8 vCPU-hours.", "Its runs, timed or not, include those on the perfect crystal, but not any shared ones behind its elements' energies and its competing phases."]}}